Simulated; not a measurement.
{"formula": "Lu2Cr2C3", "space_group": "C2/m", "property": "a calculation that gave no result", "of": {"calculation": "magnetocrystalline anisotropy", "settings": {"functional": "r2SCAN", "self-consistent": false}}, "method": {"name": "magnetocrystalline anisotropy, for the crystal as relaxed in r²SCAN", "program": "dft"}, "notes": ["The remaining notes are on the crystal's structure and ground state.", "r²SCAN can give a metal moments that are too large, or that the real one lacks, and can choose the wrong order."], "structure": {"cell": {"a": 10.391, "b": 3.307, "c": 5.404, "beta": 106.65}, "sites": [["Lu", "4i", 0.3912, 0, 0.6838], ["Cr", "4i", 0.1543, 0, 0.8827], ["C", "2a", 0, 0, 0], ["C", "4i", 0.2815, 0, 0.2364]], "relaxed_in": "r²SCAN", "starting_structure": "a calculated one from the Materials Project"}, "ground_state": {"method": "r²SCAN", "program": "dft", "energy_above_hull_meV_per_atom": 0, "magnetic_order": "antiferromagnetic"}, "notes_on_the_results": {"notes": ["The anisotropy is not settled, since the spins' response to spin–orbit coupling comes out unstable. An unstable response may be the method's fault, or the calculated collinear order may be no minimum."]}, "run_times": {"this_calculation": ["r²SCAN single point with force-theorem magnetic anisotropy, stopped by an error, 3 runs (14 atoms, 216 k-points, spin-polarised): 75 s to 2.8 min each on 16 vCPUs, summing to 5.7 min."]}}